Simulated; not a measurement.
{"material": "amorphous Sn₇₁Hf₂₉ oxide", "family": "amorphous oxide semiconductors", "design": {"base": "Sn", "second": "Hf", "second_percent": 29, "third": null, "third_percent": 0, "fourth": null, "fourth_percent": 0}, "nominal_atomic_percent": {"Hf": 9.67, "O": 66.67, "Sn": 23.67}, "method": "One cell of this glass, which learned potentials quenched from the melt and DFT then relaxed. One cell's values scatter about the glass's. Springs kept the hot anions from pairing. So fast a quench leaves more disorder than a real glass has, and the composition may really crystallise or unmix. VASP then calculated the cells in r²SCAN+rVV10 at one k-point, without spin. A cell counts as relaxed if no force is over 0.15 eV/Å. A learned potential proposes how the ions follow a strain or a field, and directions in which it slides are pinned. That can leave one cell's modulus a fifth too high. The moduli are Voigt's averages, an upper bound. Neighbours are counted within 1.32 times the cation's usual distance to its three nearest anions, and their means are over the cations. The mean bond length averages each kind of bond's median. The formation energy is from the elements' crystals and molecules, whose runs had their own cutoff and k-meshes, with no correction. The electrons' responses are plain r²SCAN's. The spectrum is of independent electrons on a finer mesh, with the empty bands raised by HSE06's shift. Tauc's line is fitted where α is 30,000 to 200,000 per cm, and no gap is given where it ends well below the cells' lowest transitions. The index is at 633 nm, from ε∞ in a finite field, with that spectrum's dispersion.", "check_against_measurements": {"summary": "Against measurements on dense films and bulk glasses of oxides and oxynitrides, this method's mean error, and its root-mean-square error in a change, were: density 1% low and 5% (45 cases); Young's modulus 18% low and 21% (29 cases); index 1% high and 3% (34 cases); dielectric constant κ 3% low and 37% (76 cases); Tauc gap 13% low and 23% (31 cases, and 1 with no value). Over amorphous materials of all sorts, they were 1% high and 2% for 50 bond lengths, and 1% high and 13% for 53 coordination numbers. No formation energy or thermal conductivity was compared.", "properties": {"density": {"bar": "met", "least_change_taken_as_resolved": "12%"}, "Young's modulus": {"bar": "missed, with an error in a change of 21% (23% among films), against a bar of 11% and 64% for predicting no change", "least_change_taken_as_resolved": "26%"}, "refractive index": {"bar": "missed, with an error in a change of 4.1% among films, against a bar of 3.5% and 19% for predicting no change", "least_change_taken_as_resolved": "7%"}, "dielectric constant κ": {"bar": "missed, with an error in a change of 37% (45% among films), against a bar of 15% and 90% for predicting no change", "least_change_taken_as_resolved": "57%"}, "mean bond length": {"bar": "missed, with an error in a change of 2.7% among films, against a bar of 2% and 22% for predicting no change", "least_change_taken_as_resolved": "4%"}, "mean coordination number": {"bar": "missed, with an error in a change of 13% (15% among films), against a bar of 10% and 69% for predicting no change", "least_change_taken_as_resolved": "17%"}}}, "atoms_in_the_cell": {"Hf": 10, "O": 68, "Sn": 24}, "density_g_per_cm3": 7.327, "youngs_modulus_gpa": 117.816, "mean_coordination": 6.029, "mean_bond_length_angstrom": 2.077, "formation_energy_ev_per_atom": -2.307, "bulk_modulus_gpa": 123.456, "shear_modulus_gpa": 43.93, "failures": [], "structure_from_the_learned_potential": {"cubic_cell_side_angstrom": 10.93, "positions_angstrom": {"Hf": [[8.584, 4.77, 3.973], [9.475, 6.452, 9.442], [3.211, 3.849, 0.944], [4.931, 5.677, 8.797], [6.08, 3.795, 6.247], [0.38, 9.292, 10.237], [4.97, 8.948, 0.042], [6.879, 0.996, 4.425], [0.623, 3.242, 3.232], [4.435, 8.984, 7.384]], "O": [[5.379, 8.504, 5.624], [10.327, 3.809, 4.879], [5.923, 4.527, 10.43], [8.341, 10.682, 1.135], [4.34, 2.459, 1.857], [8.061, 2.635, 0.389], [9.908, 4.231, 2.353], [0.159, 10.318, 0.979], [7.188, 3.134, 4.441], [9.453, 10.113, 9.317], [10.585, 2.195, 7.078], [5.948, 1.632, 9.933], [6.508, 10.029, 7.718], [6.349, 7.888, 1.714], [9.483, 10.892, 6.938], [6.596, 4.582, 8.074], [9.057, 8.914, 2.683], [1.89, 8.11, 0.215], [9.816, 8.083, 10.823], [2.419, 2.723, 6.605], [6.822, 9.351, 10.429], [8.08, 1.788, 8.53], [1.095, 8.024, 3.454], [3.66, 6.973, 3.831], [6.681, 1.693, 2.515], [10.627, 2.204, 10.281], [1.152, 1.731, 4.469], [9.559, 6.39, 4.111], [4.953, 6.922, 10.518], [7.94, 6.616, 0.04], [1.416, 10.836, 6.272], [8.951, 4.474, 9.69], [2.709, 8.291, 6.482], [0.42, 7.611, 8.959], [1.271, 3.306, 1.195], [2.355, 0.5, 1.85], [3.394, 4.63, 9.937], [8.243, 8.677, 5.758], [10.794, 10.113, 4.22], [6.558, 1.712, 6.302], [5.171, 10.825, 0.984], [3.183, 10.348, 4.295], [6.722, 6.887, 4.145], [1.628, 5.511, 5.879], [4.792, 2.723, 7.888], [4.58, 1.551, 4.344], [1.291, 4.138, 8.507], [7.57, 5.201, 5.845], [0.918, 0.184, 9.465], [4.978, 4.232, 4.546], [2.343, 4.226, 3.483], [4.734, 5.012, 1.874], [0.158, 8.238, 5.991], [10.463, 5.746, 7.489], [5.67, 7.304, 7.811], [8.889, 0.786, 4.226], [5.916, 10.29, 3.584], [4.436, 5.133, 6.729], [4.091, 9.386, 9.299], [2.849, 6.654, 8.509], [4.195, 0.115, 7.03], [2.826, 2.161, 10.391], [3.99, 8.796, 2.032], [2.386, 5.786, 1.161], [7.281, 4.785, 2.325], [8.326, 7.464, 8.078], [10.653, 1.675, 2.088], [0.019, 5.507, 10.668]], "Sn": [[6.914, 7.119, 6.143], [1.221, 6.994, 7.205], [9.994, 1.071, 8.702], [2.464, 7.502, 2.151], [6.268, 5.935, 0.912], [8.402, 9.408, 7.737], [5.844, 0.953, 8.019], [2.906, 3.007, 8.584], [1.685, 9.235, 4.988], [1.207, 1.24, 0.43], [8.125, 8.573, 0.822], [6.865, 0.945, 0.646], [5.408, 8.284, 3.595], [3.0, 1.076, 5.609], [9.956, 3.755, 0.422], [9.845, 10.848, 2.489], [1.828, 6.215, 10.178], [0.355, 4.051, 6.724], [4.135, 0.411, 2.64], [7.284, 3.348, 9.564], [3.351, 5.273, 4.9], [9.76, 8.245, 4.444], [5.763, 3.518, 2.861], [10.608, 0.818, 5.532]]}}, "structure_relaxed_by_dft": {"cubic_cell_side_angstrom": 10.905, "positions_angstrom": {"Hf": [[8.507, 4.836, 3.962], [9.455, 6.431, 9.403], [3.201, 3.841, 0.942], [4.901, 5.661, 8.779], [6.061, 3.781, 6.238], [0.387, 9.275, 10.212], [4.957, 8.927, 0.031], [6.846, 0.992, 4.43], [0.588, 3.266, 3.237], [4.427, 8.948, 7.364]], "O": [[5.382, 8.403, 5.613], [10.252, 3.795, 4.871], [5.884, 4.496, 10.405], [8.315, 10.651, 1.114], [4.307, 2.429, 1.856], [8.035, 2.656, 0.405], [9.861, 4.261, 2.347], [0.132, 10.298, 0.974], [7.167, 3.139, 4.44], [9.43, 10.092, 9.319], [10.561, 2.205, 7.063], [5.93, 1.625, 9.901], [6.473, 10.008, 7.679], [6.347, 7.847, 1.713], [9.476, 10.865, 6.928], [6.566, 4.569, 8.064], [9.02, 8.872, 2.673], [1.909, 8.104, 0.215], [9.8, 8.053, 10.79], [2.409, 2.746, 6.563], [6.815, 9.264, 10.36], [8.084, 1.773, 8.54], [1.126, 7.995, 3.455], [3.704, 6.938, 3.81], [6.663, 1.682, 2.516], [10.597, 2.193, 10.283], [1.151, 1.741, 4.444], [9.652, 6.357, 4.155], [4.903, 6.9, 10.516], [7.926, 6.572, 0.019], [1.403, 10.83, 6.255], [8.951, 4.453, 9.641], [2.705, 8.279, 6.448], [0.423, 7.6, 8.939], [1.267, 3.292, 1.213], [2.391, 0.374, 1.753], [3.357, 4.63, 9.903], [8.223, 8.69, 5.755], [10.768, 10.091, 4.194], [6.553, 1.71, 6.315], [5.217, 10.78, 0.987], [3.161, 10.344, 4.266], [6.853, 6.857, 4.152], [1.606, 5.512, 5.869], [4.751, 2.72, 7.857], [4.592, 1.546, 4.332], [1.257, 4.146, 8.471], [7.573, 5.174, 5.876], [0.92, 0.186, 9.417], [4.97, 4.23, 4.542], [2.33, 4.223, 3.484], [4.713, 4.985, 1.872], [0.145, 8.251, 5.995], [10.403, 5.765, 7.472], [5.655, 7.289, 7.829], [8.853, 0.775, 4.225], [5.927, 10.235, 3.602], [4.414, 5.12, 6.724], [4.083, 9.405, 9.267], [2.851, 6.669, 8.483], [4.17, 0.101, 6.978], [2.801, 2.167, 10.36], [4.016, 8.778, 2.032], [2.379, 5.773, 1.167], [7.247, 4.78, 2.306], [8.298, 7.452, 8.037], [10.62, 1.676, 2.111], [0.029, 5.498, 10.633]], "Sn": [[6.952, 7.093, 6.188], [1.21, 6.999, 7.179], [9.988, 1.075, 8.686], [2.488, 7.492, 2.15], [6.243, 5.908, 0.899], [8.372, 9.411, 7.744], [5.782, 0.946, 8.001], [2.861, 3.006, 8.548], [1.672, 9.233, 4.971], [1.204, 1.228, 0.439], [8.111, 8.539, 0.81], [6.865, 0.97, 0.643], [5.462, 8.22, 3.596], [2.982, 1.096, 5.573], [9.939, 3.762, 0.423], [9.799, 10.821, 2.483], [1.837, 6.218, 10.158], [0.301, 4.075, 6.698], [4.141, 0.374, 2.623], [7.276, 3.342, 9.534], [3.334, 5.261, 4.897], [9.72, 8.229, 4.443], [5.737, 3.494, 2.858], [10.572, 0.831, 5.511]]}}, "run_times": ["melt and quench on the learned potential PET-MAD-S 1.6 (with VASP's single points, to correct its pressure), 6 runs (99 to 102 atoms): 2,287 to 5,362 s each on 16 vCPUs (AMD EPYC, Intel Xeon).", "r²SCAN+rVV10 relaxation in VASP, 6 runs (99 to 102 atoms): 747 to 5,331 s each on 16 vCPUs (AMD EPYC, Intel Xeon).", "r²SCAN response to a field in VASP, 4 runs (99 to 102 atoms): 1,183 to 3,565 s each on 16 vCPUs (AMD EPYC, Intel Xeon).", "r²SCAN+rVV10 force constants in VASP, 4 runs (99 to 102 atoms): 700 to 916 s each on 16 vCPUs (AMD EPYC, Intel Xeon).", "r²SCAN+rVV10 elastic constants in VASP, with no result: 2,077 s on 16 vCPUs (AMD EPYC).", "HSE06 levels in VASP, 4 runs (99 to 102 atoms): 247 to 355 s each on 16 vCPUs (AMD EPYC, Intel Xeon).", "r²SCAN optical spectrum in VASP, 4 runs (99 to 102 atoms): 1,184 to 2,560 s each on 16 vCPUs (AMD EPYC, Intel Xeon).", "r²SCAN+rVV10 elastic constants in VASP, 5 runs (99 to 102 atoms): 1,134 to 2,475 s each on 16 vCPUs (AMD EPYC, Intel Xeon)."]}